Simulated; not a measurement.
{"formula": "Pr2Fe12P7", "space_group": "P3", "property": "orbital make-up of the electronic states", "method": {"name": "r²SCAN, with Löwdin's projections of the states", "program": "our DFT code", "known_error": "In our tests on 61 crystals, our DFT code and VASP agreed within 0.05 eV on a centre and 1 point on a share nine times in ten, but another choice of orbitals often changes a share by 10 to 60% of itself, and typically moves a centre by 0.1 eV, or by 0.3 for an early metal's d and 0.7 for a metal's p."}, "notes": ["Our DFT code projects the states on free atoms' orbitals, made orthogonal by Löwdin's method, and our own script averages over energy, so counts and shares are approximate.", "A shell's centre is the mean energy of the middle 80% of its filled states, over all its element's atoms, and its marks are the means around their 10% and 90% points. Its count includes its share of the bonds, so a formally empty shell has one too.", "Energies are from the Fermi level, and states are counted down to −12 eV, or −17 for Pr 5d and P 3p. A shell may have gaps between its marks, so its centre is a mean and needn't be a level. Weight in a distant band can pull a mark far out, and the centre too.", "Densities of states are of both spins, and are converged to about 5%, except beside narrow peaks and in dips. Those at the Fermi level are averaged over about 0.1 eV, so beside a steep edge they take in its tail.", "The rest of the states lies in shells that aren't named, such as most elements' outer s, or in no orbital, as between the atoms. Most metals' empty p shells aren't projected on, so their neighbours' counts and shares take in part of that weight.", "The d shell of Pr is wide enough to take in part of the neighbours' states, so its weight in the filled states and at the Fermi level can be too high.", "The remaining notes are on the crystal's structure and ground state.", "Pr is calculated as trivalent, with its 4f electrons held in the core, so their moment and levels are left out. Its PAW file is pslibrary's, regenerated with an added f projector that was set by agreement with VASP.", "r²SCAN puts the magnetic metals Cr, Fe and Co too low in energy beside many of their compounds, so one that has been made can seem unstable, most of all where that element is among its competing phases.", "A non-collinear magnetic order, of which none was calculated, may be lower.", "r²SCAN can give a metal moments that are too large, or that the real one lacks, and can choose the wrong order."], "structure": {"cell": {"a": 9.314, "c": 3.739}, "sites": [["Pr", "1a", 0, 0, 0], ["Pr", "1b", "1/3", "2/3", 0.4932], ["Fe", "3d", 0.042, 0.7562, 0.4827], ["Fe", "3d", 0.0897, 0.3774, 0.0065], ["Fe", "3d", 0.4625, 0.248, 0.9227], ["Fe", "3d", 0.5118, 0.0599, 0.4659], ["P", "1c", "2/3", "1/3", 0.4015], ["P", "3d", 0.0714, 0.6283, 0.9807], ["P", "3d", 0.2565, 0.0365, 0.5065]], "relaxed_in": "r²SCAN", "starting_structure": "a calculated one from the Materials Project"}, "values": {"filled_shells": {"Pr 5d": {"electrons_per_atom": 2.6, "centre_eV": -3.37, "lower_mark_eV": null, "upper_mark_eV": -0.7}, "Fe 3d": {"electrons_per_atom": 6.8, "centre_eV": -2.75, "lower_mark_eV": -5.2, "upper_mark_eV": -0.8}, "P 3p": {"electrons_per_atom": 3.9, "centre_eV": -5.03, "lower_mark_eV": -7.0, "upper_mark_eV": -2.0}}, "states_at_the_fermi_level_per_eV_per_atom": 0.65, "mean_states_per_eV_per_atom_in_ranges_from_the_fermi_level": {"−1.5 to 0 eV": 0.77, "−0.3 to 0 eV": 0.56, "0 to 0.3 eV": 0.68, "0 to 1.5 eV": 0.82}, "shares_at_the_fermi_level_percent": {"Fe 3d": 78, "P 3p": 8, "Pr 5d": 6, "the rest": 7}, "states_at_the_fermi_level_per_eV_per_atom_of_its_element": {"Pr 5d": 0.44, "Fe 3d": 0.9, "P 3p": 0.15}}, "ground_state": {"method": "r²SCAN", "program": "our DFT code", "energy_above_hull_meV_per_atom": 84, "magnetic_order_without_4f_moments": "antiferromagnetic"}, "notes_on_the_results": {"notes": ["Part of Pr 5d lies far down, among the s bands, which pull its lower mark down to −9.5 eV, so that isn't given as a value.", "Within 1.5 eV of the Fermi level the density of states, per eV and atom and averaged over about 0.1 eV, is highest (1.09) at −1.20 eV. Within 1.5 eV of the Fermi level it is lowest (0.47) at −0.30 eV.", "The remaining notes are on the crystal's structure and ground state.", "The crystal's relaxation began in space group P-6 with 21 atoms in the primitive cell, and didn't keep that symmetry."]}, "run_times": {"this_property": ["Our DFT code, r²SCAN single point with density of states (42 atoms, 5×5×5 k-mesh, 576-point k-mesh for the density of states, spin-polarised): 12 min on 16 vCPUs (AMD EPYC)."]}}